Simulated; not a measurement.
{"formula": "BaNb2O6", "space_group": "C222_1", "property": "band gap", "method": {"name": "HSE06, without phonons or spin–orbit coupling, but for the values that name the coupling", "program": "dft", "known_error": "In our tests on 35 oxides of early transition metals to which it gave over 4 eV, HSE06's gap was always wider than the measured one, mostly an edge of absorption, by 1.0 eV on average."}, "notes": ["HSE06's band edges were sought on its k-mesh, at points where the ground state's bands lie at or near their edges, and where its own levels pointed to a narrower gap. So a place that symmetry doesn't fix is usually taken from those bands, and is only rough.", "Coordinates of k are in the reciprocal axes of the conventional cell.", "The remaining notes are on the crystal's structure and ground state.", "A real form can lie above another if it is made at high pressure or temperature. DFT can also misrank two forms, as r²SCAN puts rutile above anatase, and hcp Co above bcc."], "values": {"band_gap_eV": 4.45, "gap_type": "indirect", "valence_top_at": "near k = (0.13, 0, 0)", "conduction_bottom_at": "zone-boundary point k = (0, 1, 0.5)", "least_direct_gap_eV": 4.5, "least_direct_gap_at": "Γ", "band_gap_with_spin_orbit_eV": 4.43}, "measured": ["Measured: band gap 3.84 eV (powder, diffuse reflectance).", "Measured: band gap 3.77 eV (powder, diffuse reflectance)."], "structure": {"cell": {"a": 7.821, "b": 12.278, "c": 10.34}, "sites": [["Ba", "4b", 0, 0.0735, 0.25], ["Ba", "4b", 0, 0.6304, 0.25], ["Nb", "8c", 0.2285, 0.3617, 0.0722], ["Nb", "8c", 0.2319, 0.1432, 0.9228], ["O", "4a", 0.1979, 0, 0], ["O", "4a", 0.8091, 0, 0], ["O", "8c", -0.0002, 0.3799, 0.4648], ["O", "8c", -0.0021, 0.1589, 0.6145], ["O", "8c", 0.2197, 0.2009, 0.3914], ["O", "8c", 0.2148, 0.4189, 0.25], ["O", "8c", 0.2192, 0.2035, 0.1078]], "relaxed_in": "r²SCAN", "starting_structure": "a measured one from the Crystallography Open Database"}, "ground_state": {"method": "r²SCAN", "program": "dft", "energy_above_hull_meV_per_atom": 7, "band_gap_eV": 3.45, "magnetic_order": "none"}, "notes_on_the_results": {"notes": ["The gap with spin–orbit coupling is HSE06's, less the 0.02 eV that the coupling takes from the gap in r²SCAN on this structure.", "The remaining notes are on the crystal's structure and ground state.", "The crystal lies 7 meV per atom above another structure of this formula, a measured one (COD 1534920) in space group P2_1/c."]}, "run_times": {"this_property": ["HSE06 single point with band energies (36 atoms, 16 k-points, bands at 4 k-points): 3.1 min on 16 vCPUs (AMD EPYC).", "r²SCAN+SOC single point with band energies (36 atoms, 24 k-points, with a search for the band edges): 33 min on 16 vCPUs (AMD EPYC).", "Together these used 9.7 vCPU-hours.", "Of these, the runs added for a study of the band edges with spin–orbit coupling used 8.9 vCPU-hours."]}}